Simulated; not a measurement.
{"formula": "KCaIrH6", "space_group": "F-43m", "property": "Bader charges", "method": {"name": "r²SCAN, with Bader's analysis of the density", "program": "our DFT code", "known_error": "In our tests on over 100 crystals, our DFT code's and VASP's mean charges of an element differed by 0.01 e in the median, and by about 0.3 e at most, in perchlorates, where our DFT code's match a calculation with all the electrons."}, "notes": ["A Bader charge is not an oxidation state: in a salt it's usually smaller, and in an alloy it also counts how the atoms share the space.", "Our own script averages the atoms' charges, and gives any maximum of the density on a bond between two like atoms of a non-metal or metalloid to those atoms.", "The values leave out spin–orbit coupling.", "The remaining notes are on the crystal's structure and ground state.", "The gap in r²SCAN is typically 20 to 30% too narrow, by our tests.", "With spin–orbit coupling a gap in r²SCAN is usually too narrow, so it needn't be nearer the real one than the gap without."], "structure": {"cell": {"a": 7.52}, "sites": [["K", "4a", 0, 0, 0], ["Ca", "4b", 0.5, 0.5, 0.5], ["Ir", "4c", 0.25, 0.25, 0.25], ["H", "24g", 0.0276, 0.25, 0.25]], "relaxed_in": "r²SCAN", "starting_structure": "a calculated one, made by putting other elements into a structure from the Materials Project or the Crystallography Open Database and relaxing it with the learned potential PET-OMat"}, "values": {"mean_charges_e": {"K": 0.77, "Ca": 1.59, "Ir": 0.0, "H": -0.39}, "mean_basin_volumes_Å3": {"K": 17.3, "Ca": 14.7, "Ir": 19.5, "H": 9.1}}, "ground_state": {"method": "r²SCAN", "program": "our DFT code", "energy_above_hull_meV_per_atom": 54, "magnetic_order": "none"}, "notes_on_the_results": {"notes": ["The remaining notes are on the crystal's structure and ground state.", "The crystal lies 54 meV per atom above another structure of this formula, one from our own calculations in space group P4/nmm."]}, "run_times": {"this_property": ["Our DFT code, r²SCAN single point with Bader charges (9 atoms, 7×7×7 k-mesh): 9 s on 4 vCPUs (Intel Xeon)."]}}